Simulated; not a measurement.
{"formula": "Cs2BaPu2O7", "space_group": "I4/mmm", "property": "magnetic ground state among collinear orders", "method": {"name": "r²SCAN+U (U = 1 eV on Pu)", "program": "dft", "known_error": "Our tests don't give its error for the magnetic order of a compound of Np or Pu, and it can choose the wrong order, or give one to a crystal that really has none."}, "notes": ["The moments are spins alone, and a site's is that within a sphere whose radius is about 0.4 of its atom's shortest bond.", "A label such as O2 counts that element's sites, in the structure's order.", "The values with spin–orbit coupling rest on a further run, with no atom moved and the spins started along c. All the others leave it out. A small change in an actinide's spin doesn't show that the coupling matters little.", "The moments on plutonium are the spins alone, without the orbital moment, which opposes the spin and is usually as large or larger. The real moments on plutonium, and their order, may be quite different, or they may vanish."], "caution": "Some of these results are doubtful; see the notes after them.", "values": {"magnetic_order": "antiferromagnetic", "net_moment_μB_per_formula_unit": 0.0, "site_moments_μB": {"Pu": [2.66, -2.66], "O2": [0.09, -0.09], "O3": [0.05, -0.05, 0.0]}, "with_spin_orbit": {"sizes_of_spin_moments_μB": {"Pu": 2.47}}, "without_it_on_the_same_k_points": {"sizes_of_spin_moments_μB": {"Pu": 2.66}}}, "structure": {"cell": {"a": 4.379, "c": 23.559}, "sites": [["Cs", "4e", 0, 0, 0.1916], ["Ba", "2a", 0, 0, 0], ["Pu", "4e", 0, 0, 0.4088], ["O", "2b", 0, 0, 0.5], ["O", "4e", 0, 0, 0.3253], ["O", "8g", 0, 0.5, 0.0833]], "relaxed_in": "r²SCAN+U (U = 1 eV on Pu)", "starting_structure": "a calculated one from the Alexandria database"}, "ground_state": {"method": "r²SCAN+U", "program": "dft", "energy_above_hull_meV_per_atom": 0}, "notes_on_the_results": {"notes": ["By their coarse meshes of k-points, the list's energies can be several meV off.", "Spins are opposed in all of the Pu–Pu pairs at 4.30 Å and in half at 4.38 Å. The pairs that O bridges at over 140° are Pu–O–Pu at 4.30 Å (180°), all opposed; and Pu–O–Pu at 4.38 Å (170°), half opposed.", "This is the lowest state found from 13 collinear starts. The list's distances and energies, per Pu, are from rougher runs with fewer k-points, on the structure relaxed from parallel spins. With the two compared states relaxed and with the full k-points, this state lies 21 meV per Pu below parallel spins. The list leaves out further states, from −14.9 up.", "An order of the f orbitals shifts atoms by up to 0.04 Å, which is averaged out in the structure that is given.", "The electrons with a U may settle in several states, and the search for others didn't end, so a lower one may have been missed. The orbitals with a U have less symmetry than the starting structure, and the atoms were free to follow. A run that starts from free atoms' orbitals, with high parallel spins, ends instead in a metal. That lies 61 meV per atom above the lowest state that a search of the orbitals finds, with both on a starting guess that a learned potential had relaxed and DFT hadn't."]}}